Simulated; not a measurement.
{"formula": "BaAg2SnS4", "space_group": "I222", "property": "Mössbauer parameters", "of": {"nucleus": "119Sn"}, "method": {"name": "r²SCAN", "program": "dft", "known_error": "In our tests its isomer shifts missed 27 measured ones by 0.12 mm/s on average, and its splittings were typically a quarter off, and too large for tin(II)."}, "notes": ["The parameters are for atoms at rest. The splitting has the sign of eQVzz, for the excited nucleus's tabulated quadrupole moment Q of −132 mb (Stone, IAEA, INDC(NDS)-0833, 2021).", "The isomer shift is against CaSnO₃ or SnO₂, from the density at the nucleus by a straight line that is fitted to measured shifts. How well it ranks similar crystals hasn't been tested.", "Spin–orbit coupling is left out, which can move the gradients at and beside Sn. In our tests it moved some heavy elements' by next to nothing, and Bi's in Bi₂Se₃ by over half.", "The remaining notes are on the crystal's structure and ground state.", "r²SCAN puts Cu's and Ag's filled d levels too high, so such a compound's gap is typically 0.6 to 1.1 eV too narrow, and can close."], "structure": {"cell": {"a": 6.862, "b": 7.232, "c": 8.188}, "sites": [["Ag", "4i", 0, 0, 0.3141], ["Ba", "2b", 0.5, 0, 0], ["Sn", "2d", 0, 0.5, 0], ["S", "8k", 0.2029, 0.3087, 0.1699]], "relaxed_in": "r²SCAN", "starting_structure": "a measured one from the Crystallography Open Database"}, "values": {"sites": {"Sn": {"isomer_shift_mm_per_s": 1.35, "quadrupole_splitting_mm_per_s": -0.02, "Vzz_1e21_V_per_m2": 0.2, "asymmetry": 0.03, "Vzz_axis": "along c"}}}, "ground_state": {"method": "r²SCAN", "program": "dft", "energy_above_hull_meV_per_atom": 0, "magnetic_order": "none"}, "notes_on_the_results": {"notes": ["By Löwdin's projections, Sn's valence shell holds 1.16 s and 1.99 p electrons, of which the p orbital along the axis of Vzz holds 0.66 electrons, and the two across it 0.66 each on average. These counts move charge from anions to cations, so they compare only between sites with like neighbours, and to about 0.03 electron. So small an imbalance says little about the gradient. In a few test crystals an s electron was worth about +3.6 mm/s of shift, and a p electron −0.4."]}, "run_times": {"this_property": ["r²SCAN single point with electric field gradients (8 atoms, 192 k-points): 8 s on 4 vCPUs (AMD EPYC).", "r²SCAN single point (8 atoms, 192 k-points): 11 s on 4 vCPUs (AMD EPYC).", "Together these used 76 vCPU-seconds."]}}